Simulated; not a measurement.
{"material": "amorphous SiO₂/largely crystalline HfO₂ with an oxide layer of 75% Mo and 25% Ge", "family": "dipole layers between amorphous silica and largely crystalline hafnia", "design": {"dopant": "Ge", "codopant": "Mo", "share": 75}, "added_cations_1e14_per_cm2": {"Ge": 1.81, "Mo": 5.44}, "method": "Learned potentials made this structure. NEP89 quenched the two films, and PET-MAD relaxed them, and then, with every mass set to 25 u, melted the middle of the stack at 5000 K, held it at 3200 K for 4.5 ps, cooled it to 1400 K in 9 ps and then to 100 K, and relaxed it. r²SCAN at 500 eV (PAW, Γ point, dipole correction) then relaxed it for up to 12 steps, towards 0.12 eV/Å. Atoms tagged 0 stayed where the potentials put them, and those tagged 2 moved as one body. The undoped stacks' and crystalline oxides' values were calculated beforehand in the DFT code, with the same PAW files. A threshold shift is the vacuum step of a blank, which is the same stack with a layer of HfO₂, less this stack's.", "check_against_measurements": "This method missed its check: for six elements, differences between mean shifts were 0.32 V off, where 0.25 was allowed and predicting no change gives 0.44. That supports a large change's direction, and not its size. The other quantities are unchecked. No measured shift was compared for Ge. No measured shift was compared for Mo.", "limits": "There is no silicon channel, gate metal or fixed charge, and the layer was put at the interface by hand. The potentials have no explicit long-range electrostatics. PET-MAD's energies favour large dipoles more than r²SCAN's do, so it probably exaggerates differences between layers. The slab's free faces can set its gap. The melt's height is fixed by an assumed volume for each oxide, which the added thickness mostly repeats.", "note": "This is one small glass. Its step scatters from glass to glass by 0.6 to 1.2 V, depending on the layer, so only the mean of many is a prediction. A state's shares are as the DFT code divides it among the atoms, and another division would give other shares.", "zero_of_the_shifts": "The blank only adds HfO₂ to HfO₂, which should shift nothing, yet its vacuum step lies 0.26 ± 0.05 V from that of the stack with no layer, for an unknown cause. So the zero of these shifts is unsure by about that much, and those from the blank were mostly more negative than the measured ones. This layer's mean shift is negative from the blank and positive from the stack with no layer, so the calculation doesn't show which way it moves a threshold.", "threshold_shift_of_all_cells_V": {"mean": -0.179, "standard_error": 0.084, "cells": 123, "mean_from_the_stack_with_no_layer": 0.086}, "r2SCAN": {"vacuum_step_hafnia_less_silica_eV": -1.026, "slab_gap_eV": 2.5, "highest_filled_state_shares": {"O": 0.95, "Si": 0.0, "Hf": 0.05, "Mo": 0.0, "Ge": 0.0}, "lowest_empty_state_shares": {"O": 0.39, "Si": 0.02, "Hf": 0.01, "Mo": 0.57, "Ge": 0.0}, "threshold_shift_V": -0.669, "largest_force_left_eV_per_angstrom": 0.113, "dopants": {"Ge": {"effective_coordination_number": 4.46, "oxygen_bond_angstrom": 1.795, "share_of_its_oxygens_on_Si": 0.11, "share_of_its_oxygens_on_Hf": 0.67}, "Mo": {"effective_coordination_number": 3.62, "oxygen_bond_angstrom": 1.762, "share_of_its_oxygens_on_Si": 0.13, "share_of_its_oxygens_on_Hf": 0.3}}, "Si_O_Si_bridges": 46, "oxygens_on_one_Si": 4, "O_O_bonds": 0}, "structure_from_the_learned_potentials": {"cell_angstrom": [10.5, 10.5, 30.0], "elements": "O O O O O Si Si O O O O O O O Si O O Si O O O Si Si Si Si O O Si O O O Si O Si O O O O O O O Si O O O Si O Si O O Si Si O O Si O Si O O Si Si O O O Si O Si O O Si O Si O O O O Hf Hf O Hf Hf O O O O O O O O Hf O O Hf Hf O Hf O Hf Hf O O O Hf O Hf Hf O Hf O Hf O O O O Hf O Hf Hf O Hf O Hf O Hf O O O O O O O O O O O O O O O Hf Hf Hf O O O O O O O Mo O O O O O Mo O Ge O O Mo O Mo O Mo O O O Ge O O O Mo O", "tags": "000100001100000111100001011101001111100100100110101111101101001110011110211212212211111222212122211111211222112122121222111211122212112221212112111111111111111111111111111111", "positions_angstrom": [[8.595, 2.858, 5.082], [7.49, 2.323, 7.392], [4.572, 2.184, 7.676], [6.239, 7.994, 11.718], [8.938, 7.068, 8.333], [7.246, 3.088, 5.983], [4.482, 1.883, 6.087], [7.182, 4.684, 6.266], [6.858, 3.776, 12.112], [4.972, 0.038, 9.205], [0.291, 10.341, 7.746], [3.583, 8.041, 5.63], [9.866, 8.601, 6.04], [5.073, 6.066, 6.194], [10.054, 2.414, 5.684], [10.097, 5.045, 12.003], [1.984, 5.476, 11.977], [4.918, 1.663, 9.178], [3.686, 2.067, 10.162], [5.875, 2.416, 5.403], [7.478, 7.368, 6.232], [3.532, 6.531, 6.234], [8.811, 2.454, 8.314], [4.645, 7.787, 11.508], [6.568, 6.095, 6.769], [8.653, 4.045, 14.123], [0.493, 7.377, 10.998], [3.766, 2.03, 11.791], [2.935, 6.519, 7.755], [3.428, 4.93, 9.825], [10.207, 0.818, 5.346], [3.209, 9.513, 6.218], [3.616, 3.596, 12.214], [10.219, 8.692, 11.479], [2.531, 9.934, 10.246], [2.779, 0.897, 12.395], [9.038, 1.202, 9.263], [2.65, 5.409, 5.42], [6.499, 6.269, 8.39], [6.28, 2.256, 9.924], [4.184, 0.282, 5.842], [2.167, 3.931, 5.961], [0.936, 5.417, 9.51], [8.343, 9.506, 7.859], [10.048, 2.59, 7.294], [8.025, 5.809, 9.037], [5.274, 1.652, 12.246], [9.527, 10.202, 8.756], [8.531, 4.193, 8.886], [0.786, 3.398, 5.258], [3.442, 5.017, 11.454], [2.431, 9.877, 11.874], [9.821, 9.483, 10.139], [4.33, 8.079, 9.93], [0.702, 5.821, 11.064], [2.064, 4.099, 7.596], [3.753, 9.455, 9.29], [0.885, 9.524, 12.278], [1.741, 9.798, 5.622], [7.157, 4.536, 13.521], [8.673, 8.107, 7.064], [3.147, 9.31, 7.82], [4.445, 6.205, 11.886], [3.586, 8.77, 12.316], [7.596, 7.126, 11.913], [3.262, 2.797, 5.557], [2.335, 5.307, 8.666], [7.94, 6.217, 10.6], [7.833, 1.38, 12.086], [6.598, 2.275, 11.536], [8.848, 8.15, 12.181], [0.245, 10.005, 6.156], [3.947, 2.786, 24.851], [5.034, 2.79, 21.203], [5.321, 8.165, 19.533], [1.505, 2.785, 24.912], [9.013, 1.099, 20.723], [2.654, 4.534, 24.486], [9.154, 8.034, 22.898], [1.147, 9.733, 19.549], [0.066, 6.284, 23.387], [9.195, 9.789, 24.848], [7.72, 9.861, 20.547], [5.04, 6.267, 21.217], [7.643, 4.568, 19.28], [5.063, 9.838, 21.263], [9.104, 0.2, 16.822], [9.194, 2.788, 24.85], [6.753, 2.786, 24.905], [2.653, 1.034, 24.485], [6.434, 1.037, 23.087], [6.447, 2.962, 17.322], [7.9, 4.536, 24.479], [3.726, 4.561, 20.735], [1.505, 9.782, 24.91], [0.068, 2.786, 23.382], [9.157, 1.042, 22.894], [1.084, 2.786, 19.348], [3.778, 1.034, 20.73], [6.78, 8.291, 15.475], [10.414, 8.031, 19.317], [0.042, 1.033, 19.334], [2.654, 8.033, 24.488], [3.934, 9.971, 16.878], [1.15, 6.342, 19.622], [5.316, 6.286, 23.378], [6.43, 4.537, 23.088], [7.901, 8.035, 24.48], [0.424, 2.628, 13.261], [6.413, 2.902, 19.519], [3.906, 1.037, 22.9], [10.24, 9.783, 21.2], [6.754, 6.287, 24.903], [3.947, 9.789, 24.857], [8.938, 7.994, 20.73], [3.905, 8.04, 22.901], [3.727, 8.044, 20.817], [7.903, 1.037, 24.477], [1.182, 1.035, 23.096], [0.069, 9.784, 23.381], [10.308, 6.303, 21.221], [8.984, 4.527, 20.791], [2.56, 2.78, 20.697], [5.316, 2.786, 23.379], [5.13, 4.538, 19.307], [10.481, 4.527, 19.339], [10.311, 2.771, 21.205], [1.18, 4.537, 23.1], [1.507, 6.284, 24.918], [3.95, 6.286, 24.854], [2.551, 9.883, 21.018], [6.755, 9.787, 24.906], [2.483, 4.824, 18.929], [2.541, 6.234, 21.086], [9.152, 4.542, 22.895], [3.903, 4.54, 22.898], [9.195, 6.285, 24.859], [7.774, 2.75, 21.06], [1.182, 8.03, 23.099], [2.211, 4.658, 16.88], [5.316, 9.787, 23.382], [6.434, 6.231, 19.612], [1.756, 2.851, 17.387], [6.432, 8.037, 23.089], [0.968, 4.714, 14.97], [5.391, 0.935, 19.407], [7.366, 6.1, 13.168], [9.034, 10.064, 14.056], [9.438, 2.876, 16.761], [10.414, 4.164, 13.647], [7.789, 6.275, 21.163], [1.029, 9.409, 17.411], [0.822, 7.979, 15.041], [2.59, 0.843, 18.853], [7.873, 7.615, 19.078], [7.632, 0.456, 13.759], [1.878, 0.682, 15.683], [6.158, 9.781, 19.653], [7.339, 1.532, 15.254], [6.686, 9.643, 17.878], [0.354, 7.971, 16.651], [9.062, 7.699, 16.69], [7.2, 8.051, 17.084], [4.241, 2.102, 15.957], [8.268, 1.668, 16.971], [7.972, 1.604, 18.864], [2.404, 8.022, 19.314], [6.085, 4.142, 14.649], [5.313, 3.502, 16.103], [6.327, 9.916, 13.591], [1.146, 6.424, 17.347], [6.253, 6.601, 17.46], [3.065, 0.92, 16.842], [4.074, 4.716, 16.394]]}, "structure_after_r2SCAN": {"cell_angstrom": [10.5, 10.5, 30.0], "elements": "O O O O O Si Si O O O O O O O Si O O Si O O O Si Si Si Si O O Si O O O Si O Si O O O O O O O Si O O O Si O Si O O Si Si O O Si O Si O O Si Si O O O Si O Si O O Si O Si O O O O Hf Hf O Hf Hf O O O O O O O O Hf O O Hf Hf O Hf O Hf Hf O O O Hf O Hf Hf O Hf O Hf O O O O Hf O Hf Hf O Hf O Hf O Hf O O O O O O O O O O O O O O O Hf Hf Hf O O O O O O O Mo O O O O O Mo O Ge O O Mo O Mo O Mo O O O Ge O O O Mo O", "tags": "000100001100000111100001011101001111100100100110101111101101001110011110211212212211111222212122211111211222112122121222111211122212112221212112111111111111111111111111111111", "positions_angstrom": [[8.595, 2.858, 5.082], [7.49, 2.323, 7.392], [4.572, 2.184, 7.676], [6.27, 8.015, 11.508], [8.938, 7.068, 8.333], [7.246, 3.088, 5.983], [4.482, 1.883, 6.087], [7.182, 4.684, 6.266], [6.67, 4.077, 11.875], [4.978, 0.046, 9.218], [0.291, 10.341, 7.746], [3.583, 8.041, 5.63], [9.866, 8.601, 6.04], [5.073, 6.066, 6.194], [10.054, 2.414, 5.684], [10.206, 4.938, 11.954], [2.063, 5.736, 11.909], [4.887, 1.669, 9.17], [3.665, 2.074, 10.159], [5.875, 2.416, 5.403], [7.478, 7.368, 6.232], [3.532, 6.531, 6.234], [8.811, 2.454, 8.314], [4.68, 7.775, 11.431], [6.568, 6.095, 6.769], [8.425, 4.057, 13.92], [0.362, 7.372, 10.928], [3.745, 2.082, 11.786], [2.935, 6.519, 7.755], [3.443, 4.928, 9.806], [10.207, 0.818, 5.346], [3.209, 9.513, 6.218], [3.45, 3.636, 12.189], [10.234, 8.731, 11.482], [2.555, 9.949, 10.24], [2.853, 0.881, 12.402], [9.025, 1.199, 9.252], [2.65, 5.409, 5.42], [6.499, 6.269, 8.39], [6.236, 2.342, 9.834], [4.184, 0.282, 5.842], [2.167, 3.931, 5.961], [0.944, 5.414, 9.5], [8.343, 9.506, 7.859], [10.048, 2.59, 7.294], [8.037, 5.81, 9.034], [5.295, 1.857, 12.218], [9.527, 10.202, 8.756], [8.53, 4.187, 8.896], [0.786, 3.398, 5.258], [3.449, 5.074, 11.429], [2.492, 9.871, 11.865], [9.843, 9.542, 10.156], [4.292, 8.049, 9.87], [0.724, 5.855, 11.041], [2.064, 4.099, 7.596], [3.76, 9.458, 9.279], [0.957, 9.486, 12.254], [1.741, 9.798, 5.622], [7.013, 4.711, 13.336], [8.673, 8.107, 7.064], [3.147, 9.31, 7.82], [4.538, 6.194, 11.843], [3.654, 8.761, 12.274], [7.628, 7.218, 11.837], [3.262, 2.797, 5.557], [2.335, 5.307, 8.666], [8.034, 6.24, 10.594], [7.878, 1.803, 11.974], [6.545, 2.53, 11.418], [8.851, 8.232, 12.185], [0.245, 10.005, 6.156], [3.855, 3.139, 24.513], [4.954, 3.155, 20.859], [5.23, 8.519, 19.198], [1.413, 3.138, 24.573], [8.926, 1.446, 20.396], [2.562, 4.888, 24.148], [9.062, 8.387, 22.559], [1.073, 10.076, 19.242], [-0.026, 6.637, 23.049], [9.103, 10.143, 24.509], [7.632, 10.21, 20.23], [4.964, 6.615, 20.863], [7.552, 4.929, 18.919], [4.982, 10.182, 20.929], [8.986, 0.313, 16.576], [9.102, 3.142, 24.512], [6.661, 3.14, 24.566], [2.561, 1.388, 24.147], [6.342, 1.39, 22.748], [6.322, 3.211, 17.017], [7.808, 4.889, 24.14], [3.651, 4.901, 20.405], [1.413, 10.136, 24.572], [-0.024, 3.139, 23.043], [9.065, 1.396, 22.555], [0.996, 3.128, 19.066], [3.688, 1.383, 20.406], [6.849, 8.881, 15.171], [10.33, 8.367, 18.964], [-0.046, 1.373, 19.02], [2.562, 8.386, 24.149], [3.741, 10.234, 16.493], [1.072, 6.677, 19.321], [5.224, 6.64, 23.039], [6.338, 4.89, 22.749], [7.809, 8.389, 24.141], [0.276, 2.556, 13.365], [6.327, 3.258, 19.177], [3.814, 1.39, 22.561], [10.152, 10.122, 20.866], [6.662, 6.64, 24.564], [3.855, 10.142, 24.518], [8.857, 8.354, 20.388], [3.813, 8.394, 22.562], [3.649, 8.382, 20.49], [7.811, 1.39, 24.138], [1.09, 1.389, 22.757], [-0.023, 10.137, 23.042], [10.214, 6.656, 20.885], [8.882, 4.883, 20.446], [2.481, 3.111, 20.397], [5.224, 3.139, 23.04], [5.04, 4.895, 18.953], [10.377, 4.866, 19.005], [10.224, 3.124, 20.87], [1.088, 4.89, 22.762], [1.415, 6.637, 24.58], [3.858, 6.64, 24.516], [2.473, 10.226, 20.706], [6.663, 10.14, 24.567], [2.372, 5.114, 18.657], [2.462, 6.574, 20.776], [9.06, 4.896, 22.556], [3.811, 4.894, 22.559], [9.103, 6.639, 24.52], [7.693, 3.107, 20.71], [1.09, 8.384, 22.76], [2.087, 4.954, 16.611], [5.224, 10.141, 23.043], [6.344, 6.593, 19.241], [1.614, 3.154, 17.093], [6.34, 8.391, 22.75], [0.774, 4.871, 14.831], [5.299, 1.291, 19.094], [7.351, 6.269, 13.135], [9.133, 10.387, 13.696], [9.264, 2.967, 16.261], [10.231, 4.106, 13.617], [7.692, 6.639, 20.793], [0.984, 9.771, 17.119], [0.774, 8.271, 14.808], [2.502, 1.165, 18.543], [7.779, 8.01, 18.731], [7.639, 0.64, 13.469], [1.692, 0.982, 15.325], [6.065, 10.14, 19.334], [7.1, 1.523, 15.037], [6.585, 10.056, 17.576], [0.284, 8.306, 16.408], [9.0, 7.985, 16.387], [7.154, 8.469, 16.777], [4.052, 2.371, 15.678], [8.122, 1.774, 16.662], [7.893, 1.92, 18.545], [2.32, 8.356, 19.006], [5.869, 4.328, 14.377], [5.141, 3.738, 15.853], [6.5, 10.028, 12.951], [1.078, 6.752, 17.075], [6.174, 7.03, 17.055], [2.863, 1.175, 16.51], [3.949, 4.993, 16.143]]}, "run_times": ["melt and quench of 2 cells with the learned potential PET-MAD, 64 runs (174 atoms): 3,781 to 7,024 s each on 4 vCPUs (AMD EPYC, Intel Xeon).", "r²SCAN relaxation, 128 runs (174 atoms): 132 to 1,080 s each on 16 vCPUs (AMD EPYC, Intel Xeon).", "HSE06 single point, 3 runs (174 atoms): 662 to 1,084 s each on 16 vCPUs (AMD EPYC, Intel Xeon)."]}